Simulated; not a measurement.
{"formula": "La4BiAs2P", "space_group": "P2/m", "property": "Bader charges", "method": {"name": "r²SCAN+rVV10, with Bader's analysis of the density", "program": "our DFT code", "known_error": "In our tests on over 100 crystals, our DFT code's and VASP's mean charges of an element differed by 0.01 e in the median, and by about 0.3 e at most, in perchlorates, where our DFT code's match a calculation with all the electrons."}, "notes": ["Sites are numbered by element in the order of the structure's list, and are given only where an element's atoms differ by 0.05 e or more.", "A Bader charge is not an oxidation state: in a salt it's usually smaller, and in an alloy it also counts how the atoms share the space.", "Our own script averages the atoms' charges, and gives any maximum of the density on a bond between two like atoms of a non-metal or metalloid to those atoms.", "Electrons between the atoms, as in an electride, count as an atom's unless the density has a maximum there.", "The values leave out spin–orbit coupling."], "caution": "The crystal's structure or ground state is in some doubt; see the notes after the results.", "values": {"mean_charges_e": {"La": 1.65, "Bi": -1.48, "As": -1.69, "P": -1.75}, "charges_of_unlike_sites_e": {"La1": 1.68, "La2": 1.62}, "mean_basin_volumes_Å3": {"La": 23.4, "Bi": 42.7, "As": 36.5, "P": 35.7}}, "structure": {"cell": {"a": 7.662, "b": 4.418, "c": 7.68, "beta": 109.41}, "sites": [["La", "2m", 0.2524, 0, 0.7407], ["La", "2n", 0.2602, 0.5, 0.2641], ["Bi", "1a", 0, 0, 0], ["As", "1e", 0.5, 0.5, 0], ["As", "1g", 0.5, 0, 0.5], ["P", "1f", 0, 0.5, 0.5]], "relaxed_in": "r²SCAN+rVV10", "starting_structure": "a calculated one from the Alexandria database"}, "ground_state": {"method": "r²SCAN+rVV10", "program": "our DFT code", "energy_above_hull_meV_per_atom": 47, "magnetic_order": "none"}, "notes_on_the_results": {"notes": ["The remaining notes are on the crystal's structure and ground state.", "The ground state's bands, in r²SCAN+rVV10, touch or overlap only slightly, and that functional can close a real gap.", "Spin–orbit coupling takes the ground state's density of states at the Fermi level from 0.04 to 0.07 per eV per atom."]}, "run_times": {"this_property": ["Our DFT code, r²SCAN+rVV10 single point with Bader charges (8 atoms, 384 k-points): 18 s on 16 vCPUs (AMD EPYC)."]}}